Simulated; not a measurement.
{"formula": "Bi2PtO4", "space_group": "P4/ncc", "property": "relaxed structure and formation energy", "method": {"name": "r²SCAN", "program": "dft", "known_error": "On oxides and halides in our tests, it missed measured formation enthalpies by 0.07 eV per atom and volumes by 1% on average. Its competing phases and elements may have used any of our builds. Put on one zero, their energies agreed within 0.13 meV per atom in nine of ten, but about one magnetic run in fifty ended in another state."}, "notes": ["A learned potential took the relaxation's first steps, and DFT finished it. No distortion of lower symmetry was looked for, except any that an order of spins or orbitals brings, so the crystal may be unstable against one.", "The hull is built from a list of measured and predicted phases of these elements, in the same method. Most of those were relaxed by a learned potential and then loosely by DFT, which in a few left the potential's cell as it was.", "In our tests the cohesive energies of 22 transition metals missed by 0.4 eV per atom on average, and a compound carries its elements' errors in proportion.", "Without spin–orbit coupling, which lowers free atoms of Tl, Pb, Bi and Po, the cohesive energy is too high.", "The states at the Fermi level are averaged over about 0.1 eV.", "The formation energy is relative to rhombohedral Bi, fcc Pt and O₂ molecules.", "Our list of phases has no other structure of this formula, so none was compared."], "structure": {"origin_choice": 2, "cell": {"a": 8.732, "c": 5.926}, "sites": [["Bi", "8f", 0.0791, 0.9209, 0.25], ["Pt", "4c", 0.25, 0.25, 0.0816], ["O", "16g", 0.0456, 0.1386, 0.0867]], "relaxed_in": "r²SCAN", "before_relaxation": {"source": "a calculated one from the Open Quantum Materials Database", "space_group": "P4/ncc", "origin_choice": 2, "cell": {"a": 8.561, "c": 6.047}, "sites": [["Bi", "8f", 0.0817, 0.9183, 0.25], ["Pt", "4c", 0.25, 0.25, 0.0829], ["O", "16g", 0.0344, 0.147, 0.0912]]}}, "values": {"formation_energy_eV_per_atom": -1.052, "energy_above_hull_meV_per_atom": 27, "cohesive_energy_eV_per_atom": 4.14, "band_gap_eV": 0.0, "states_at_fermi_level_per_eV_per_atom": 0.15, "unenhanced_sommerfeld_coefficient_mJ_per_K2_per_mol_of_atoms": 0.36, "density_g_per_cm3": 9.95, "volume_Å3_per_atom": 16.14, "magnetic_order": "none", "formation_energy_with_spin_orbit_eV_per_atom": -0.941, "band_gap_with_spin_orbit_eV": 0.0, "states_at_fermi_level_with_spin_orbit_per_eV_per_atom": 0.18, "dimensions_of_bonding": 3, "is_polar": false, "nearest_neighbours_Å": {"Pt–O": 2.03, "Bi–O": 2.15}, "neighbours": {"Bi": "6 O (2 at 2.15, 2 at 2.33 and 2 at 2.86 Å)", "Pt": "4 O at 2.03 Å and 2 Pt at 2.96 Å [PtO₄ square]", "O": "1 Pt at 2.03 Å and 3 Bi (1 at 2.15, 1 at 2.33 and 1 at 2.86 Å)"}, "shortest_distances_of_other_pairs_Å": {"Bi–Pt": 3.39, "Bi–Bi": 3.55}, "lowest_mixture_of_other_formulas": [{"formula": "Bi2O3", "space_group": "P2_1/c", "share_of_atoms": 0.571, "formation_energy_eV_per_atom": -1.284, "structure_is_from": "the Materials Project"}, {"formula": "BiPt2O4", "space_group": "I4_1/a", "share_of_atoms": 0.4, "formation_energy_eV_per_atom": -0.863, "structure_is_from": "our own calculations"}, {"formula": "Pt", "share_of_atoms": 0.029}], "energy_above_that_mixture_meV_per_atom": 27}, "notes_on_the_results": {"notes": ["The values with spin–orbit coupling rest on a further run, with no atom moved. All the others leave it out. In our tests on four compounds of Pb, formation energies lay 0.12 eV per atom below measured enthalpies on average without the coupling, and 0.03 below with it. The coupling's change in the states at the Fermi level is only rough, above all near a band's edge, since its tetrahedra aren't corrected for the bands' curvature.", "Through its 6 O, Bi shares edges with 2 Bi and 2 Pt, and corners with 8 Bi (Bi–O–Bi 108 to 131°) and 2 Pt. Through its 4 O, Pt shares edges with 4 Bi, and corners with 4 Bi.", "The relaxed crystal is itself among the listed phases, one built by analogy with a form of Bi₂PdO₄.", "No lower state came from starting with parallel or opposed spins. The first, coarse run had moments, which died in the relaxation."]}, "run_times": {"relaxation_and_ground_state": ["The learned potential PET-MAD, first guess at the structure, which DFT may not use (28 atoms): 10 s on 4 vCPUs (AMD EPYC).", "r²SCAN single point, 3 runs (28 atoms): from 18 s (72 k-points, light settings) to 26 s (24 k-points, spin-polarised) on 4 vCPUs (AMD EPYC), summing to 64 s.", "r²SCAN single point, 8 runs: from 8 s (28 atoms, 54 k-points, spin-polarised, light settings) to 35 s (56 atoms, 36 k-points, spin-polarised, light settings) on 16 vCPUs (AMD EPYC), summing to 2.4 min.", "r²SCAN relaxation, 2 runs (28 atoms, 90 k-points, spin-polarised, 6 steps): 29 to 35 s each on 16 vCPUs (AMD EPYC).", "r²SCAN single point with band energies (28 atoms, 175 k-points, bands at 73 k-points): 22 s on 16 vCPUs (AMD EPYC).", "r²SCAN single point with density of states (28 atoms, 54 k-points, 432-point k-mesh for the density of states): 16 s on 16 vCPUs (AMD EPYC).", "r²SCAN+SOC single point with density of states (28 atoms, 54 k-points, 432-point k-mesh for the density of states): 52 s on 16 vCPUs (AMD EPYC).", "Together these used 84 vCPU-minutes."]}}